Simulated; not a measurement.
{"formula": "Hg2Ta2F11", "space_group": "C2/c", "property": "band gap", "method": {"name": "HSE06, without phonons or spin–orbit coupling, but for the values that name the coupling", "program": "dft", "known_error": "We have no test on such crystals, and in our tests on other compounds of early transition metals HSE06 was usually wider than the measured gap, mostly an edge of absorption, by 0.4 to 1.0 eV."}, "notes": ["The change that spin–orbit coupling makes to the gap is from HSE06 made self-consistent with it.", "Coordinates of k are in the reciprocal axes of the conventional cell."], "structure": {"cell": {"a": 22.909, "b": 7.509, "c": 14.529, "beta": 126.08}, "sites": [["Hg", "8f", 0.0681, 0.2331, 0.2889], ["Hg", "8f", 0.2082, 0.2403, 0.3758], ["Ta", "8f", 0.1044, 0.3074, 0.6312], ["Ta", "8f", 0.1519, 0.268, 0.0214], ["F", "8f", 0.0263, 0.2271, 0.4872], ["F", "8f", 0.045, 0.4489, 0.651], ["F", "8f", 0.0629, 0.1498, 0.9256], ["F", "8f", 0.0988, 0.4714, 0.0393], ["F", "8f", 0.1079, 0.1154, 0.7139], ["F", "8f", 0.1307, 0.408, 0.897], ["F", "8f", 0.1615, 0.1737, 0.1504], ["F", "8f", 0.1676, 0.2166, 0.5959], ["F", "8f", 0.1864, 0.4278, 0.754], ["F", "8f", 0.2034, 0.0944, 0.0063], ["F", "8f", 0.2348, 0.4119, 0.12]], "relaxed_in": "r²SCAN", "starting_structure": "a calculated one from the Materials Project"}, "values": {"band_gap_eV": 1.48, "gap_type": "direct", "valence_top_at": "zone-boundary point k = (0.5, 0.5, −0.5)", "conduction_bottom_at": "zone-boundary point k = (0.5, 0.5, −0.5)", "least_direct_gap_eV": 1.48, "band_gap_with_spin_orbit_eV": 1.51, "least_direct_gap_with_spin_orbit_eV": 1.51}, "ground_state": {"method": "r²SCAN", "program": "dft", "energy_above_hull_meV_per_atom": 0, "band_gap_eV": 1.15, "band_gap_with_spin_orbit_eV": 1.17, "magnetic_order": "none"}, "notes_on_the_results": {"notes": ["The conduction bands are as low at Γ, to within 0.01 eV."]}, "run_times": {"this_property": ["HSE06 single point with band energies, 2 runs (60 atoms, 9 k-points): 80 s (bands at 4 k-points) and 95 s (bands at 2 k-points) on 32 vCPUs (Intel Xeon).", "HSE06+SOC single point with band energies (60 atoms, 9 k-points, bands at 2 k-points): 14 min on 32 vCPUs (Intel Xeon).", "Together these used 9.3 vCPU-hours."]}}